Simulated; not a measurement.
{"formula": "Na2ThBr6", "space_group": "Pnnm", "property": "band gap", "method": {"name": "HSE06, without phonons or spin–orbit coupling, but for the values that name the coupling", "program": "dft"}, "notes": ["HSE06's band edges were sought on its k-mesh, at points where the ground state's bands lie at or near their edges, and where its own levels pointed to a narrower gap. So a place that symmetry doesn't fix is usually taken from those bands, and is only rough.", "The change that spin–orbit coupling makes to the gap is from HSE06 made self-consistent with it.", "Coordinates of k are in the reciprocal axes of the conventional cell."], "structure": {"cell": {"a": 6.503, "b": 7.337, "c": 12.426}, "sites": [["Na", "4e", 0, 0, 0.1732], ["Th", "2c", 0, 0.5, 0], ["Br", "4g", 0.2453, 0.1791, 0], ["Br", "8h", 0.2476, 0.6686, 0.1607]], "relaxed_in": "r²SCAN+rVV10", "starting_structure": "a calculated one from the Alexandria database"}, "values": {"band_gap_eV": 5.36, "gap_type": "indirect", "valence_top_at": "near k = (0.2, 0, 0)", "conduction_bottom_at": "zone-boundary point k = (0, 0.5, 0.5)", "least_direct_gap_eV": 5.45, "least_direct_gap_at": "Γ", "band_gap_with_spin_orbit_eV": 5.25, "least_direct_gap_with_spin_orbit_eV": 5.34}, "ground_state": {"method": "r²SCAN+rVV10", "program": "dft", "energy_above_hull_meV_per_atom": 22, "band_gap_eV": 4.37, "band_gap_with_spin_orbit_eV": 4.26, "magnetic_order": "none"}, "notes_on_the_results": {"on_the_method": {"known_error": "In our tests on ten ionic halides to which it gave 4 to 6 eV, HSE06 was 1.1 to 2.6 eV narrower than the measured band gap."}}, "run_times": {"this_property": ["HSE06 single point with band energies, 2 runs (18 atoms): 16 s (8 k-points, bands at 4 k-points) and 21 s (12 k-points, bands at 7 k-points) on 16 vCPUs (Intel Xeon).", "HSE06+SOC single point with band energies (18 atoms, 8 k-points, bands at 4 k-points): 57 s on 32 vCPUs (AMD EPYC).", "Together these used 40 vCPU-minutes."]}}